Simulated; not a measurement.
{"film": "RhAl", "face": "RhAl(110)", "precursor": "Rh(acac)3", "co_reactants": ["Al(CH3)2Cl", "H2"], "abbreviations": {"Hacac": "acetylacetone (enol), C5H8O2", "acac": "acetylacetonate, C5H7O2"}, "about": "A calculated cycle of thermal atomic layer deposition (ALD), in growth on one face of the film itself, so it says nothing of nucleation on another material. Its values are calculated, and use a measurement only where they say so. The precursor and the process may never have been tried, and volatility wasn't calculated. * marks an adsorbed species, (g) a gas and (s) a solid. Formulas show which atoms are joined, and no multiple bonds.", "caveat": "In rev-vdW-DF2's tests of this slab with Cl, CO and an adatom, a finer k-mesh than the energies' moved an energy of adsorption by up to 0.04 eV (2.3%), a wider cell (where the site was the same) by 0.009 eV (0.5%), and more held layers by 0.06 eV (3.7%), where the percentages are of those energies' mean size.", "series": ["Thermal ALD on RhAl(110) with Al(CH3)2Cl and then H2, in which the metal's precursor changes", "Thermal ALD on RhAl(110) from Rh(acac)3, in which the co-reactant changes", "Thermal ALD from Rh(acac)3 and Al(CH3)2Cl and then H2, in which the film or its face changes"], "conditions": "Rh(acac)3 at 10 Pa for 2 s, then Al(CH3)2Cl at 100 Pa for 10 s, then H2 at 100 Pa for 10 s, each followed by 5 s in vacuum. Single Al(CH3)2Cl units are in equilibrium with larger molecules, which are taken to land as such units with no barrier.", "method": {"slab": "The slab was cut from the crystal at rev-vdW-DF2's lattice (a = 2.990 Å), and is 6.4 Å thick, with its lowest 50% of atoms held and Al and Rh outermost. In rev-vdW-DF2 it had the lowest surface energy of 8 endings of 5 low-index faces that aren't polar, each in its smallest cell, at chemical potentials midway between those of the film's equilibria with its two neighbouring solids.", "dft": "Plane-wave PAW DFT in our DFT code. Each adsorbed fragment and each step was calculated alone on a slab about 11 to 14 Å wide. Learned potentials proposed poses and paths, and rev-vdW-DF2 gave the structures and the adsorbates' harmonic vibrations. r²SCAN+rVV10, optB88-vdW and RPBE are single points on those. optB88-vdW is close kin to rev-vdW-DF2, so their agreement shows little. RPBE has no dispersion, and can leave a molecule unbound on those structures, which acts as a false barrier to its landing, so its kinetics means little for bulky precursors.", "network": "The steps were listed by rule: the loss of each ligand, the scissions of small fragments, chosen transfers of H and of ligands, and the ways to volatile products. A step outside that list may be faster. A metal complex or silane that any of our cycles doses is taken only in the pose in which it lands, even where a step makes it on the face. Some have a form that is lower by 0.2 to about 2 eV, so such a step can be far too slow. A larger ligand breaks down only by the one or two routes that a rough search with the learned potential PET-MAD found easiest, and takes H in one order. That choice matters: for one Ru precursor, adding other cycles' carbon fragments cut the growth 7 to 600 times, and the precursor's own deposition thousands of times. The co-reactant by itself runs on all this cycle's steps, which depend on the precursor's ligands, so its own deposit, and whether growth counts as self-limited, can differ greatly between cycles on one face.", "rates": "Harmonic transition-state theory, on the adsorbates' own modes less a saddle's lowest, with those under 50 cm⁻¹ raised to that, and ideal gases with their full entropy. There's no tunnelling, and equivalent paths count once. Diffusion and a molecule's landing in its adsorbed state are assumed to have no barrier. An atom joins or leaves a solid, with no barrier, as a bare adatom. On a flat face a lone one usually lies well above the solid, so the last ligand may leave more easily at a real step or island. A metal atom can also do so with one of the face's O, as at a kink, and in a further run with one halogen. Either can give etching, which may or may not be real. Where DFT's layers of a compound film's own elements, or of Al or Zn, gather into islands, atoms also pass straight between those and the solids, which can speed etching as well as growth, though a step's values are a lone adatom's. Other atoms first have to leave theirs.", "simulation": "Our own mean-field rate equations, with 15 sites a nm² and nothing fitted to measurements, ran from the clean face for up to 100 cycles. Residues can go on building up for thousands, so even a growth that isn't marked as still changing may later fall, or stop. By-products never return, one with a metal, Si or B but no C or H leaves no faster than its vapour pressure in that functional allows (where it isn't also a reactant, and the calculated solids and 100 Pa of O2 can make it up; RPBE's is often many powers of ten above the others', and can give false etching), and the face keeps its structure. In a cycle, residues stay on top and block the face, and a solid that their chemical potentials favour is only noted. The precursor was also run by itself, on the steps that all its cycles on this face share, and once more with its metal's carbides, nitrides, oxides and phosphides free to grow and one atomic layer of the film within reach. Any carbon of its own can also become graphite, with no barrier, in a third such run, and in no other. In those three its own O, and its N except on a nitride, are crowded as its other fragments are. No other solid has a surface of its own, so the model can miss the growth of an oxide that ends a real window. The cycles ended sooner only where they repeated exactly, or were very slow to integrate. Any others are marked as still changing if their deposit varied by over 5% plus 0.005 atoms a nm² in the last 30, unless they swing. A swing's mean can depend on the time steps. The metal and each calculated compound of the film's two elements can grow, with no barrier to nucleation or to mixing, though a bare metal atom reaches a compound only through its pure solid, and one atomic layer of the earlier film can react in each cycle, or in the whole of a reactant's run by itself. Many windows rest on that depth. Bare foreign adatoms that are under 1e-20 a site name no solid, unless the face also holds islands of them, or bare carbon chains. A gas whose solids weren't calculated is assumed to have another halide's vapour pressure: RhCl3 takes RhI3's. In rev-vdW-DF2 at 300 °C, 37 pairs of one metal's like chlorides, bromides and iodides, of which at least one was under 100 Pa, differed by a mean 0.8 powers of ten (6% of the free energy of vaporisation), and Mo's and Rh's fluorides by up to 4.", "crowding": "A fragment's binding weakens as in DFT's layers of it, or of one with the same two or more atoms other than H, and steeply beyond the densest, which a small cell can make too sharp for a large ligand. Any other, and NH3, is raised by the layer's spreading pressure times its van der Waals footprint, and if it's volatile by at most its binding. Any attraction in DFT's layers is left out, unless single atoms gather into islands. A gas with a calculated vapour pressure counts as volatile above 1e-4 Pa, a sharp switch that can itself start or stop the growth. Only this cycle's own layers lend their curves, so another cycle on this face may crowd the same fragment differently. A molecule that may lie on top of the layer takes almost no room, so one that evaporates slowly can pile up past a layer. A metal complex's saddle is raised as its reactants are, and any other by the mean of its two sides. There are no hydrogen bonds between unlike species, so NH3 and H2O are hindered too much. In 5678 of our rev-vdW-DF2 calculations of a fragment or a saddle in a layer of another, made after this rule was chosen, the mean rise was 0.52 eV, and 0.80 eV by this rule, whose mean error was 0.50 eV (77% of the rises' mean size). 40% of those layers were of O, CO, Cl or F, and 75% on pure metals. A full layer can jam, since a step's products need their whole size in it, which can give a false lack of growth. Growth can be very sensitive to those sizes: making one residue 7% smaller cut one cycle's a hundredfold, and giving fragments that differ only in H their own sizes, in place of one, moved some onsets by over 200 K, in several functionals alike. The model also assumes that H crowds only H, that bare metal atoms crowd only each other, that a co-reactant's own O, N, halogen, Si, B, Al or Zn species crowd only each other (but for O beside a halide or oxide precursor), and that all the rest crowd each other. In DFT's layers those groups do crowd each other. The assumption stands in for a real layer's defects and for reactions on top of it, so the groups' amounts can add up to more than a real face holds. One further run has a single group. Where a layer was calculated in two cells, and its lone fragment binds more strongly in the wider one than in the narrower, that gain is left out, as is any smaller repulsion."}, "checks_against_measurements": ["This model missed our pass mark against published processes (70% of each outcome right, and temperatures within 50 K, better than guessing their median and 75% in order). So did an earlier version, whose cases guided its changes. It ran at its own doses, on flat faces, and is fitted to no case, but wasn't built blind to any. Growth counted, self-limited or not, at any temperature that the paper tried, unless one foreign solid stayed favoured. The figures are rev-vdW-DF2's. Its new cases are too few for a pass. Of 6 processes that grew the metal, it grew it in 3, but all of those are just old cases with one more dose. In 6 that grew an oxide or a nitride, it grew no metal, but nothing else either. For 7 precursors, its temperatures of decomposition were a mean 219 K from the published ones (42% of the absolute temperature; +162 K with its sign), or 120 K (23%; +40 K) if their carbon can become graphite, against 85 K for guessing their median. Many of the published ones are only upper bounds, and one is disputed. On the old cases, which are no test of the changes, it grew the metal in 19 of the 24 that did (RPBE in 4, and rev-vdW-DF2 in 2 if every adsorbate crowds every other), and wrongly in 3 of the 11 that didn't. It was off by 78 K (16%; +58 K) in 18 lowest reported temperatures of growth, against 47 K for guessing, and by 267 K (50%; +255 K) in 8 of decomposition, or 126 K (24%; +37 K) with graphite, against 86 K. Temperatures outside 50 to 650 °C count as those ends, and without graphite 9 of the 15 precursors didn't decompose below 650 °C. Most of the processes that grew the metal burn the ligands of Ru, Rh or Ir, and none confirms the model's growth from a chloride, or of a silicide or an aluminide.", "Against the tabulated enthalpies of 26 whole reactions of 12 precursors (halides, carbonyls and RuO₄), for each molecule of precursor, the mean absolute error was 1.57 eV (47% of the mean size) in rev-vdW-DF2, 1.59 (47%) in r²SCAN+rVV10, 1.94 (57%) in optB88-vdW and 1.76 (52%) in RPBE. Every one was too far uphill in every method, so the methods' spread doesn't show this error. VASP repeated three of them in all but RPBE, and was a further 0.05 to 0.36 eV uphill (2% to 13% of the error). In rev-vdW-DF2, 93 differences between them of over 0.3 eV (5.1 on average) were 15% off, and 95% had the right sign. So rev-vdW-DF2 missed our pass mark (0.5 eV and 15%). For 3 that burn two precursors' ligands, the mean absolute error was 5.53 eV (8.9% of the mean size) in rev-vdW-DF2, 4.46 (7.1%) in r²SCAN+rVV10, 5.67 (9.1%) in optB88-vdW and 4.88 (7.8%) in RPBE. So rev-vdW-DF2 missed our pass mark (the same).", "Against 15 barriers of small molecules on Ru, Rh, Ir and NiAl, derived from measurements (three are those of functionals that match molecular beams, one of them RPBE), the mean absolute error was 0.41 eV (46% of the mean size) in rev-vdW-DF2, 0.50 (55%) in r²SCAN+rVV10, 0.35 (39%) in optB88-vdW and 0.16 (18%) in RPBE. On average rev-vdW-DF2 put the 7 from the gas 0.56 eV (77%) too low, the 5 splittings on the surface 0.29 eV (31%) too low and the 3 recombinations 0.28 eV (22%) too high. In rev-vdW-DF2, 29 differences between them of over 0.2 eV (0.87 on average) were 58% off, and 86% had the right sign. So rev-vdW-DF2 missed our pass mark (0.2 eV and 25%, with differences under 50% off and 85% right in sign). RPBE met it. Trends between faces are barely tested. No measured case had a halogen, a precursor or a large ligand, or was on Mo or a silicide.", "Against 9 binding energies of H, O and small molecules on Ru, Rh and Ir, derived from measurements, the mean absolute error was 0.33 eV (29% of the mean size) in rev-vdW-DF2, 0.49 (43%) in r²SCAN+rVV10, 0.33 (29%) in optB88-vdW and 0.29 (25%) in RPBE. In rev-vdW-DF2, all of them were too strong. RPBE's error is mostly that of NH₃ and two alkanes, which it binds too weakly or not at all. In rev-vdW-DF2, 7 differences between them of over 0.2 eV (0.61 on average) were 25% off, and 100% had the right sign. So rev-vdW-DF2 missed our pass mark (0.2 eV and 25%, with differences under 50% off and 85% right in sign). Trends between faces are barely tested. No measured case had a halogen, a precursor or a large ligand, or was on Mo or a compound."], "this_network": {"fragments": 99, "steps": {"with a saddle": 138, "with no saddle on their lowest proposed path": 4, "with an estimated top": 3, "dropped, since a fragment of theirs falls apart by itself": 1}, "layers": 16}, "how_steps_are_given": "Each functional's list is the reaction energy and the barrier (electronic, in eV), and log10 of the rate constant per second at 200, 300 and 400 °C. All are for the bare face, and count from reactants that lie apart, so crowding changes them. A rate is the constant times each reactant's coverage, and a landing's is for one site at its dose's pressure. The bonds and the prefactor are rev-vdW-DF2's, and the prefactor goes with the electronic barrier at 300 °C. The lists of fastest steps rank only scissions, chosen transfers and desorption, and not additions or most other reverse steps, which may be faster.", "cycle": {"simulation": "rev-vdW-DF2's at 400 °C", "outcome": "self-limited growth, off the film's composition", "its last cycle's balance for each Rh atom, to two figures, without traces but with side reactions, which an endless supply of gas can make huge": "Rh(acac)3(g) + 170 Al(CH3)2Cl(g) → 0.022 Rh4Al13(s) + 0.42 Rh2Al5(s) + 0.013 Rh2Al9(s) + 0.054 RhAl(s) + 0.12 Al(CH3)Cl2(g) + 1.2 AlCl3(g) + 170 AlCl(g) + 0.5 CH2CCHCCH(g) + 14 CH3CHCH2(g) + 0.34 CH3CCH(g) + 14 C2H4(g) + 0.51 HCHO(g) + 140 C2H2(g) + 5.4 CO(g) + 310 H2(g) + 0.45 CH3(g) + 0.75 CH4(g) + 0.13 H2O(g)", "route": "One closed route along that cycle's net flows, for one unit of Rh2Al5. Others run beside it, so its net reaction needn't be the balance. On balance this route takes up no H2.", "net": {"reaction": "2 Rh(acac)3(g) + 15/2 Al(CH3)2Cl(g) → Rh2Al5(s) + 5/2 AlCl3(g) + 6 CH3CHCH2(g) + 6 C2H4(g) + 3/2 C2H2(g) + 12 CO(g) + 12 H2(g)", "electronic energy, and free energy at 200, 300 and 400 °C with each gas at 1 bar, in eV": {"rev-vdW-DF2": [23.75, 0.45, -3.67, -7.77], "r²SCAN+rVV10": [26.66, 3.37, -0.75, -4.85], "optB88-vdW": [23.75, 0.46, -3.66, -7.76], "RPBE": [18.7, -4.6, -8.72, -12.82]}, "agreement": "The functionals agree on the sign at 300 °C, where they differ by up to 7.97 eV, or 190% of its mean size.", "by_other_methods": {"about": "Enthalpy at 298 K, partly from measurement. The gases and the solid's free atoms are in each method, in Gaussians, with rev-vdW-DF2's vibrations. The atoms condense by their elements' measured enthalpies of sublimation (CRC Handbook, 2000), and a compound forms from its elements in rev-vdW-DF2. It has no spin–orbit coupling, whose lowering of a heavy atom would put deposition further downhill. No rate or simulation uses it. Against the tabulated enthalpies of 12 reductions of gaseous halides and oxides by H₂, the mean absolute error was 0.46 eV (20% of the mean size) in ωB97M-V, 0.55 (23%) in ωB97M(2) and 0.35 (15%) in CCSD(T). So ωB97M-V missed our pass mark (0.5 eV and 15%). On the 26 reactions by which the slabs' methods were checked, the mean absolute error was 0.72 eV (21% of the mean size) in ωB97M-V, 0.85 (25%) in ωB97M(2) and 0.32 (9.4%) in CCSD(T). On the 3 that burn ligands, the mean absolute error was 1.68 eV (2.7% of the mean size) in ωB97M-V, 1.68 (2.7%) in ωB97M(2) and 0.32 (2.1%) in CCSD(T) (on the 1 that gave a value). No scored case had Rh or Ir.", "enthalpy_at_25_°C_eV": {"ωB97M-V": 17.08, "ωB97M(2)": 17.3}}}, "doses": [{"dose": "Rh(acac)3", "sum": "2 Rh(acac)3(g) + 2 Al* → 2 RhAl(s) + 6 CCCHCC* + 18 H2(g) + 12 O*", "steps": [{"step": "Rh(acac)3(g) → Rh(acac)3*", "times": "2", "rev-vdW-DF2": [-1.55, 0.0, 3.6, 3.6, 3.5], "r²SCAN+rVV10": [-2.05, 0.0, 3.6, 3.6, 3.5], "optB88-vdW": [-1.6, 0.0, 3.6, 3.6, 3.5], "RPBE": [1.96, 1.96, -26.7, -23.0, -20.4]}, {"step": "Rh(acac)3* → Rh(acac)2* + acac*", "times": "2", "note": "Its top is the highest of several saddles.", "rev-vdW-DF2": [-2.33, 2.8, 4.8, 6.3], "r²SCAN+rVV10": [-2.16, 1.18, 2.0, 4.2, 5.8], "optB88-vdW": [-2.41, 0.96, 4.4, 6.2, 7.4], "RPBE": [-1.94, 0.56, 8.6, 9.7, 10.4], "bonds_at_the_saddle": "Rh–O 2.09 Å", "log10_prefactor": 14.6}, {"step": "Rh(acac)2* → Rh(CH3C(O)CC(CH3)O)(acac)* + H*", "times": "2", "rev-vdW-DF2": [0.03, 0.63, 8.0, 8.9, 9.5], "r²SCAN+rVV10": [-0.04, 0.64, 7.9, 8.8, 9.4], "optB88-vdW": [0.15, 0.77, 6.5, 7.6, 8.4], "RPBE": [-0.37, 2.8, 4.6, 5.8], "bonds_at_the_saddle": "C–H 1.79 Å", "log10_prefactor": 14.4}, {"step": "Rh(CH3C(O)CC(CH3)O)(acac)* → Rh(acac)* + CH3C(O)CC(CH3)O*", "times": "2", "rev-vdW-DF2": [-0.26, 0.54, 7.8, 8.8, 9.5], "r²SCAN+rVV10": [-0.27, 0.51, 8.1, 9.1, 9.8], "optB88-vdW": [-0.25, 0.55, 7.7, 8.8, 9.5], "RPBE": [0.06, 0.65, 6.6, 7.9, 8.7], "bonds_at_the_saddle": "Rh–C 2.87 Å", "log10_prefactor": 13.6}, {"step": "Rh(acac)* → Rh(CH3C(O)CC(CH3)O)* + H*", "times": "2", "rev-vdW-DF2": [0.01, 0.67, 7.3, 8.3, 9.0], "r²SCAN+rVV10": [0.05, 0.75, 6.5, 7.6, 8.4], "optB88-vdW": [0.12, 0.8, 6.0, 7.2, 8.1], "RPBE": [-0.03, 0.62, 7.8, 8.7, 9.4], "bonds_at_the_saddle": "C–H 1.61 Å", "log10_prefactor": 14.2}, {"step": "Rh(CH3C(O)CC(CH3)O)* → Rh* + CH3C(O)CC(CH3)O*", "times": "2", "rev-vdW-DF2": [0.08, 0.19, 10.5, 11.0, 11.3], "r²SCAN+rVV10": [0.07, 0.21, 10.3, 10.8, 11.1], "optB88-vdW": [0.04, 0.09, 11.6, 11.9, 12.1], "RPBE": [-0.11, 0.05, 12.0, 12.2, 12.4], "bonds_at_the_saddle": "Rh–C 2.74 Å", "log10_prefactor": 12.7}, {"step": "acac* → CH3C(O)CC(CH3)O* + H*", "times": "2", "rev-vdW-DF2": [-0.16, 0.47, 10.0, 10.7, 11.2], "r²SCAN+rVV10": [-0.21, 0.5, 9.7, 10.4, 11.0], "optB88-vdW": [-0.14, 0.45, 10.2, 10.9, 11.4], "RPBE": [-0.39, 0.05, 13.0, 13.1, 13.1], "bonds_at_the_saddle": "C–H 1.57 Å", "log10_prefactor": 14.9}, {"step": "CH3C(O)CC(CH3)O* → CH3CCC(CH3)O* + O*", "times": "6", "rev-vdW-DF2": [-0.23, 0.72, 5.1, 6.3, 7.2], "r²SCAN+rVV10": [-0.25, 0.76, 4.7, 6.1, 7.0], "optB88-vdW": [-0.29, 0.68, 5.6, 6.8, 7.6], "RPBE": [-0.08, 1.01, 2.0, 3.8, 5.1], "bonds_at_the_saddle": "C–O 1.73 Å", "log10_prefactor": 12.7}, {"step": "CH3CCC(CH3)O* → CH3CCCCH3* + O*", "times": "6", "rev-vdW-DF2": [0.17, 1.02, 2.2, 4.0, 5.3], "r²SCAN+rVV10": [0.12, 1.05, 1.9, 3.8, 5.1], "optB88-vdW": [0.08, 0.99, 2.5, 4.3, 5.5], "RPBE": [0.4, 1.26, -0.4, 1.9, 3.5], "bonds_at_the_saddle": "C–O 1.97 Å", "log10_prefactor": 13.0}, {"step": "CH3CCCCH3* → CH3CCCCH2* + H*", "times": "6", "rev-vdW-DF2": [-0.05, 0.73, 6.1, 7.3, 8.1], "r²SCAN+rVV10": [-0.15, 0.72, 6.2, 7.3, 8.1], "optB88-vdW": [0.05, 0.82, 5.1, 6.4, 7.4], "RPBE": [-0.06, 0.9, 4.2, 5.7, 6.7], "bonds_at_the_saddle": "C–H 1.62 Å", "log10_prefactor": 13.6}, {"step": "CH3CCCCH2* → CH3CC* + CH2C*", "times": "6", "rev-vdW-DF2": [0.27, 1.35, -0.5, 2.0, 3.7], "r²SCAN+rVV10": [0.26, 1.41, -1.1, 1.5, 3.3], "optB88-vdW": [0.25, 1.31, 0.0, 2.4, 4.0], "RPBE": [0.48, 1.46, -1.6, 1.1, 2.9], "bonds_at_the_saddle": "C–C 1.91 Å", "log10_prefactor": 13.9}, {"step": "CH3CC* → CH2CC* + H*", "times": "6", "rev-vdW-DF2": [0.47, 1.2, 1.8, 3.7, 5.1], "r²SCAN+rVV10": [0.4, 1.27, 1.1, 3.1, 4.6], "optB88-vdW": [0.57, 1.27, 1.1, 3.1, 4.6], "RPBE": [0.62, 1.29, 0.9, 3.0, 4.5], "bonds_at_the_saddle": "C–H 1.75 Å", "log10_prefactor": 14.3}, {"step": "CH2CC* → CHCC* + H*", "times": "6", "rev-vdW-DF2": [0.36, 1.1, 2.5, 4.3, 5.6], "r²SCAN+rVV10": [0.34, 1.14, 2.1, 4.0, 5.4], "optB88-vdW": [0.37, 1.13, 2.2, 4.1, 5.4], "RPBE": [0.51, 1.24, 1.1, 3.1, 4.6], "bonds_at_the_saddle": "C–H 1.72 Å", "log10_prefactor": 14.0}, {"step": "CH2C* → CHC* + H*", "times": "6", "rev-vdW-DF2": [-0.06, 0.96, 4.4, 6.0, 7.1], "r²SCAN+rVV10": [-0.22, 0.86, 5.6, 7.0, 7.9], "optB88-vdW": [0.02, 1.05, 3.5, 5.2, 6.4], "RPBE": [0.03, 1.05, 3.5, 5.2, 6.5], "bonds_at_the_saddle": "C–H 1.51 Å", "log10_prefactor": 14.5}, {"step": "CHC* → C2* + H*", "times": "6", "rev-vdW-DF2": [0.17, 1.2, 1.5, 3.6, 5.1], "r²SCAN+rVV10": [0.06, 1.19, 1.7, 3.7, 5.1], "optB88-vdW": [0.21, 1.26, 0.9, 3.1, 4.6], "RPBE": [0.25, 1.27, 0.8, 3.0, 4.6], "bonds_at_the_saddle": "C–H 1.57 Å", "log10_prefactor": 14.2}, {"step": "CHCC* + C2* → CCCHCC*", "times": "6", "rev-vdW-DF2": [-0.77, 1.09, 1.4, 3.4, 4.8], "r²SCAN+rVV10": [-0.61, 1.24, -0.2, 2.1, 3.7], "optB88-vdW": [-0.74, 1.13, 1.0, 3.1, 4.5], "RPBE": [-0.91, 1.1, 1.2, 3.3, 4.7], "bonds_at_the_saddle": "C–C 2.00 Å", "log10_prefactor": 13.0}, {"step": "2 H* → H2*", "times": "18", "rev-vdW-DF2": [0.47, 0.48, 7.8, 8.9, 9.7], "r²SCAN+rVV10": [0.49, 0.49, 7.6, 8.8, 9.6], "optB88-vdW": [0.45, 0.48, 8.0, 9.1, 9.9], "RPBE": [0.43, 0.45, 8.3, 9.3, 10.0], "bonds_at_the_saddle": "H–H 1.18 Å", "log10_prefactor": 13.2}, {"step": "H2* → H2(g)", "times": "18", "rev-vdW-DF2": [0.52, 0.52, 9.4, 10.3, 10.9], "r²SCAN+rVV10": [0.71, 0.71, 7.3, 8.5, 9.4], "optB88-vdW": [0.41, 0.41, 10.5, 11.2, 11.6], "RPBE": [0.3, 0.3, 11.7, 12.1, 12.5], "log10_prefactor": 14.8}, {"step": "Rh* → Rh(s)", "times": "2", "reaction_energy_eV": {"rev-vdW-DF2": -1.04, "r²SCAN+rVV10": -1.07, "optB88-vdW": -0.93, "RPBE": -0.76}}, {"step": "2/5 Rh(s) + Al* → 1/5 Rh2Al5(s)", "times": "5", "reaction_energy_eV": {"rev-vdW-DF2": -0.42, "r²SCAN+rVV10": -0.54, "optB88-vdW": -0.41, "RPBE": -0.66}}, {"step": "1/3 Rh2Al5(s) → 2/3 RhAl(s) + Al*", "times": "3", "reaction_energy_eV": {"rev-vdW-DF2": -0.32, "r²SCAN+rVV10": -0.27, "optB88-vdW": -0.33, "RPBE": -0.08}}]}, {"dose": "Al(CH3)2Cl", "sum": "2 RhAl(s) + 15/2 Al(CH3)2Cl(g) + 12 O* → Rh2Al5(s) + 5/2 AlCl3(g) + 2 Al* + 3/2 C2H2(g) + 12 CO(g) + 21 H2(g)", "steps": [{"step": "Al(CH3)2Cl(g) → Al(CH3)2Cl*", "times": "15/2", "rev-vdW-DF2": [-1.62, 0.0, 4.7, 4.9, 4.8], "r²SCAN+rVV10": [-1.86, 0.0, 4.0, 4.8, 4.8], "optB88-vdW": [-1.57, 0.0, 4.5, 4.9, 4.8], "RPBE": [-0.56, 0.0, 4.9, 4.1, 3.6]}, {"step": "Al(CH3)2Cl* → Al(CH3)Cl* + CH3*", "times": "15/2", "rev-vdW-DF2": [-0.15, 0.0, 12.8, 12.8, 12.7], "r²SCAN+rVV10": [-0.18, 0.02, 12.6, 12.6, 12.6], "optB88-vdW": [-0.11, 0.01, 12.7, 12.7, 12.7], "RPBE": [-0.16, 0.02, 12.6, 12.6, 12.6], "bonds_at_the_saddle": "Al–C 2.68 Å", "log10_prefactor": 12.8}, {"step": "Al(CH3)Cl* → Al(CH3)* + Cl*", "times": "5", "rev-vdW-DF2": [-0.06, 0.08, 11.8, 11.9, 12.0], "r²SCAN+rVV10": [-0.17, 0.03, 12.3, 12.4, 12.4], "optB88-vdW": [0.01, 0.11, 11.5, 11.7, 11.8], "RPBE": [0.04, 0.14, 11.1, 11.3, 11.5], "bonds_at_the_saddle": "Al–Cl 2.71 Å", "log10_prefactor": 12.6}, {"step": "Al(CH3)Cl* → AlCl* + CH3*", "times": "5/2", "rev-vdW-DF2": [0.04, 0.42, 7.3, 8.1, 8.6], "r²SCAN+rVV10": [-0.09, 0.35, 8.0, 8.7, 9.1], "optB88-vdW": [0.15, 0.5, 6.5, 7.4, 8.0], "RPBE": [0.16, 0.5, 6.4, 7.4, 8.0], "bonds_at_the_saddle": "Al–C 2.56 Å", "log10_prefactor": 11.7}, {"step": "Al(CH3)* → Al* + CH3*", "times": "5", "rev-vdW-DF2": [0.88, 1.46, -3.0, -0.4, 1.5], "r²SCAN+rVV10": [0.9, 1.58, -4.3, -1.4, 0.6], "optB88-vdW": [0.97, 1.47, -3.1, -0.4, 1.4], "RPBE": [1.29, 1.79, -6.5, -3.2, -0.9], "bonds_at_the_saddle": "Al–C 2.71 Å", "log10_prefactor": 12.5}, {"step": "AlCl* + Cl* → AlCl2*", "times": "5/2", "rev-vdW-DF2": [0.09, 0.22, 10.5, 10.9, 11.2], "r²SCAN+rVV10": [0.19, 0.27, 9.9, 10.4, 10.8], "optB88-vdW": [0.02, 0.18, 10.9, 11.2, 11.4], "RPBE": [-0.03, 0.18, 10.9, 11.2, 11.5], "bonds_at_the_saddle": "Al–Cl 2.70 Å", "log10_prefactor": 12.8}, {"step": "AlCl2* + Cl* → AlCl3*, with no saddle by assumption", "times": "5/2", "note": "Many starts of AlCl3* fell apart as they relaxed on the learned potential PET-MAD, so the simulation lets it split and rejoin with no saddle, beside any path that has one. DFT didn't test that.", "reaction_energy_eV": {"rev-vdW-DF2": 0.16, "r²SCAN+rVV10": 0.18, "optB88-vdW": 0.12, "RPBE": 0.13}}, {"step": "AlCl3* → AlCl3(g)", "times": "5/2", "rev-vdW-DF2": [1.94, 1.94, -3.5, -0.1, 2.3], "r²SCAN+rVV10": [2.15, 2.15, -5.7, -1.9, 0.7], "optB88-vdW": [1.94, 1.94, -3.5, -0.1, 2.2], "RPBE": [0.94, 0.94, 7.1, 8.6, 9.7], "log10_prefactor": 16.9}, {"step": "2/3 RhAl(s) + Al* → 1/3 Rh2Al5(s)", "times": "3", "reaction_energy_eV": {"rev-vdW-DF2": 0.32, "r²SCAN+rVV10": 0.27, "optB88-vdW": 0.33, "RPBE": 0.08}}, {"step": "CH3* → CH2* + H*", "times": "15", "rev-vdW-DF2": [0.26, 0.64, 7.1, 8.1, 8.9], "r²SCAN+rVV10": [0.29, 0.7, 6.5, 7.6, 8.4], "optB88-vdW": [0.32, 0.71, 6.4, 7.5, 8.4], "RPBE": [0.34, 0.7, 6.5, 7.7, 8.5], "bonds_at_the_saddle": "C–H 1.73 Å", "log10_prefactor": 13.8}, {"step": "CH2* → CH* + H*", "times": "15", "rev-vdW-DF2": [-0.01, 0.64, 7.3, 8.3, 9.0], "r²SCAN+rVV10": [-0.1, 0.7, 6.7, 7.8, 8.6], "optB88-vdW": [-0.03, 0.65, 7.2, 8.2, 9.0], "RPBE": [0.1, 0.74, 6.2, 7.5, 8.3], "bonds_at_the_saddle": "C–H 1.68 Å", "log10_prefactor": 13.9}, {"step": "2 CH* → C2H2*", "times": "3/2", "rev-vdW-DF2": [-1.41, 0.62, 6.2, 7.4, 8.2], "r²SCAN+rVV10": [-1.43, 0.71, 5.2, 6.5, 7.5], "optB88-vdW": [-1.29, 0.72, 5.1, 6.4, 7.4], "RPBE": [-1.54, 0.56, 6.8, 7.9, 8.6], "bonds_at_the_saddle": "C–C 2.29 Å", "log10_prefactor": 12.8}, {"step": "C2H2* → C2H2(g)", "times": "3/2", "rev-vdW-DF2": [2.38, 2.38, -7.7, -3.4, -0.4], "r²SCAN+rVV10": [2.67, 2.67, -10.8, -6.0, -2.6], "optB88-vdW": [2.25, 2.25, -6.3, -2.3, 0.6], "RPBE": [1.7, 1.7, -0.5, 2.5, 4.7], "log10_prefactor": 17.5}, {"step": "CH* + O* → HCO*", "times": "12", "rev-vdW-DF2": [0.17, 1.24, -0.3, 2.0, 3.6], "r²SCAN+rVV10": [0.28, 1.42, -2.3, 0.4, 2.2], "optB88-vdW": [0.29, 1.37, -1.7, 0.8, 2.6], "RPBE": [-0.11, 1.2, 0.1, 2.4, 3.9], "bonds_at_the_saddle": "C–O 1.81 Å", "log10_prefactor": 12.9}, {"step": "HCO* → CO* + H*", "times": "12", "rev-vdW-DF2": [-1.0, 0.66, 7.3, 8.3, 9.0], "r²SCAN+rVV10": [-1.11, 0.68, 7.1, 8.1, 8.9], "optB88-vdW": [-0.91, 0.76, 6.2, 7.4, 8.3], "RPBE": [-1.11, 0.7, 6.8, 7.9, 8.7], "bonds_at_the_saddle": "C–H 1.33 Å", "log10_prefactor": 14.1}, {"step": "CO* → CO(g)", "times": "12", "rev-vdW-DF2": [1.88, 1.88, -3.6, -0.3, 2.0], "r²SCAN+rVV10": [2.06, 2.06, -5.5, -1.9, 0.7], "optB88-vdW": [1.81, 1.81, -2.9, 0.3, 2.5], "RPBE": [1.52, 1.52, 0.2, 2.9, 4.7], "log10_prefactor": 16.3}, {"step": "2 H* → H2*", "times": "21", "values": "as above"}, {"step": "H2* → H2(g)", "times": "21", "values": "as above"}]}, {"dose": "H2", "sum": "6 CCCHCC* + 27 H2(g) → 6 CH3CHCH2(g) + 6 C2H4(g)", "steps": [{"step": "H2(g) → H2*", "times": "27", "rev-vdW-DF2": [-0.52, 0.0, 5.8, 5.7, 5.7], "r²SCAN+rVV10": [-0.71, 0.0, 5.8, 5.7, 5.7], "optB88-vdW": [-0.41, 0.0, 5.8, 5.7, 5.7], "RPBE": [-0.3, 0.0, 5.8, 5.7, 5.7]}, {"step": "H2* → 2 H*", "times": "27", "rev-vdW-DF2": [-0.47, 0.01, 13.0, 13.1, 13.1], "r²SCAN+rVV10": [-0.49, 0.0, 13.0, 13.1, 13.1], "optB88-vdW": [-0.45, 0.03, 13.0, 13.1, 13.1], "RPBE": [-0.43, 0.02, 13.0, 13.1, 13.1], "bonds_at_the_saddle": "H–H 1.18 Å", "log10_prefactor": 13.2}, {"step": "CCCHCC* + H* → CHCCHCC*", "times": "6", "rev-vdW-DF2": [-0.28, 0.75, 5.0, 6.4, 7.4], "r²SCAN+rVV10": [-0.28, 0.8, 4.5, 6.0, 7.1], "optB88-vdW": [-0.24, 0.77, 4.8, 6.3, 7.3], "RPBE": [-0.32, 0.74, 5.1, 6.5, 7.5], "bonds_at_the_saddle": "C–H 1.58 Å", "log10_prefactor": 13.0}, {"step": "CHCCHCC* + H* → CH2CCHCC*", "times": "6", "rev-vdW-DF2": [0.06, 0.66, 5.9, 7.1, 8.0], "r²SCAN+rVV10": [0.23, 0.71, 5.3, 6.7, 7.6], "optB88-vdW": [-0.11, 0.66, 5.8, 7.1, 8.0], "RPBE": [0.02, 0.64, 6.0, 7.3, 8.2], "bonds_at_the_saddle": "C–H 1.63 Å", "log10_prefactor": 12.9}, {"step": "CH2CCHCC* + H* → CH2CCHCCH*", "times": "6", "rev-vdW-DF2": [-0.51, 0.66, 6.0, 7.2, 8.1], "r²SCAN+rVV10": [-0.54, 0.7, 5.5, 6.9, 7.8], "optB88-vdW": [-0.49, 0.66, 6.0, 7.2, 8.1], "RPBE": [-0.56, 0.65, 6.1, 7.3, 8.2], "bonds_at_the_saddle": "C–H 1.61 Å", "log10_prefactor": 13.1}, {"step": "CH2CCHCCH* + H* → CH2CCHCCH2*", "times": "6", "rev-vdW-DF2": [-0.21, 0.65, 5.9, 7.1, 8.0], "r²SCAN+rVV10": [-0.09, 0.69, 5.5, 6.8, 7.7], "optB88-vdW": [-0.36, 0.66, 5.8, 7.0, 7.9], "RPBE": [-0.2, 0.64, 6.0, 7.2, 8.1], "bonds_at_the_saddle": "C–H 1.59 Å", "log10_prefactor": 12.8}, {"step": "CH2CCHCCH2* + H* → CH3CCHCCH2*", "times": "6", "rev-vdW-DF2": [0.1, 0.5, 7.4, 8.4, 9.1], "r²SCAN+rVV10": [0.08, 0.49, 7.5, 8.4, 9.1], "optB88-vdW": [0.05, 0.52, 7.2, 8.2, 9.0], "RPBE": [0.01, 0.47, 7.6, 8.6, 9.3], "bonds_at_the_saddle": "C–H 1.62 Å", "log10_prefactor": 12.8}, {"step": "CH3CCHCCH2* → CH3CCH* + CH2C*", "times": "6", "rev-vdW-DF2": [0.2, 1.24, 0.7, 2.9, 4.6], "r²SCAN+rVV10": [0.19, 1.31, -0.1, 2.3, 4.0], "optB88-vdW": [0.26, 1.26, 0.4, 2.8, 4.4], "RPBE": [0.04, 1.16, 1.5, 3.6, 5.1], "bonds_at_the_saddle": "C–C 2.22 Å", "log10_prefactor": 13.8}, {"step": "CH3CCH* + H* → CH3CHCH*", "times": "6", "rev-vdW-DF2": [0.43, 1.09, 1.3, 3.4, 4.9], "r²SCAN+rVV10": [0.56, 1.23, -0.1, 2.2, 3.8], "optB88-vdW": [0.38, 1.08, 1.4, 3.5, 4.9], "RPBE": [0.3, 1.04, 1.8, 3.8, 5.2], "bonds_at_the_saddle": "C–H 1.55 Å", "log10_prefactor": 13.0}, {"step": "CH3CHCH* + H* → CH3CHCH2*", "times": "6", "rev-vdW-DF2": [-0.16, 0.45, 8.0, 9.0, 9.6], "r²SCAN+rVV10": [-0.1, 0.49, 7.6, 8.6, 9.3], "optB88-vdW": [-0.26, 0.47, 7.9, 8.8, 9.5], "RPBE": [-0.25, 0.46, 8.0, 8.9, 9.6], "bonds_at_the_saddle": "C–H 1.70 Å", "log10_prefactor": 12.9}, {"step": "CH3CHCH2* → CH3CHCH2(g)", "times": "6", "rev-vdW-DF2": [1.03, 1.03, 6.9, 8.6, 9.8], "r²SCAN+rVV10": [1.19, 1.19, 5.1, 7.2, 8.6], "optB88-vdW": [0.98, 0.98, 7.4, 9.0, 10.2], "RPBE": [0.2, 0.2, 13.0, 13.1, 13.1], "log10_prefactor": 17.7}, {"step": "CH2C* + H* → CH2CH*", "times": "6", "rev-vdW-DF2": [-0.13, 0.38, 8.8, 9.6, 10.1], "r²SCAN+rVV10": [-0.15, 0.38, 8.8, 9.5, 10.1], "optB88-vdW": [-0.12, 0.38, 8.8, 9.6, 10.1], "RPBE": [-0.25, 0.38, 8.8, 9.6, 10.1], "bonds_at_the_saddle": "C–H 1.71 Å", "log10_prefactor": 12.9}, {"step": "CH2CH* + H* → C2H4*", "times": "6", "rev-vdW-DF2": [-0.27, 0.45, 8.0, 8.9, 9.6], "r²SCAN+rVV10": [-0.22, 0.49, 7.6, 8.6, 9.3], "optB88-vdW": [-0.37, 0.46, 7.9, 8.8, 9.5], "RPBE": [-0.41, 0.45, 8.1, 9.0, 9.6], "bonds_at_the_saddle": "C–H 1.71 Å", "log10_prefactor": 12.9}, {"step": "C2H4* → C2H4(g)", "times": "6", "rev-vdW-DF2": [1.1, 1.1, 5.1, 6.9, 8.2], "r²SCAN+rVV10": [1.27, 1.27, 3.3, 5.5, 7.0], "optB88-vdW": [1.03, 1.03, 5.8, 7.6, 8.8], "RPBE": [0.45, 0.45, 12.0, 12.7, 13.1], "log10_prefactor": 16.6}]}]}, "competing_reactions": {"fastest_steps_of_each_reactant_and_ligand": {"Rh(acac)3*": [{"step": "Rh(acac)3* → Rh(acac)3(g)", "rev-vdW-DF2": [1.55, 1.55, 5.8, 8.8, 10.8], "r²SCAN+rVV10": [2.05, 2.05, 0.5, 4.4, 7.1], "optB88-vdW": [1.6, 1.6, 5.3, 8.3, 10.4], "RPBE": [-1.96, 0.0, 13.0, 13.1, 13.1], "log10_prefactor": 22.4}, {"step": "Rh(acac)3* + H* → Rh(acac)2* + Hacac*", "note": "Its top is the highest of several saddles.", "rev-vdW-DF2": [-1.74, 1.06, 2.9, 4.9, 6.3], "r²SCAN+rVV10": [-1.48, 1.1, 2.6, 4.6, 6.1], "optB88-vdW": [-1.82, 0.95, 4.1, 5.9, 7.1], "RPBE": [-1.32, 0.77, 6.0, 7.5, 8.5], "bonds_at_the_saddle": "Rh–O 2.33 Å, O–H 2.55 Å", "log10_prefactor": 14.3}, {"step": "Rh(acac)3* → Rh(acac)2* + acac*", "values": "as above"}], "Al(CH3)2Cl*": [{"step": "Al(CH3)2Cl* → Al(CH3)Cl* + CH3*", "values": "as above"}, {"step": "Al(CH3)2Cl* → Al(CH3)2* + Cl*", "rev-vdW-DF2": [0.08, 0.09, 12.0, 12.2, 12.3], "r²SCAN+rVV10": [-0.01, 0.03, 12.7, 12.7, 12.8], "optB88-vdW": [0.14, 0.14, 11.7, 11.9, 12.1], "RPBE": [0.13, 0.14, 11.5, 11.7, 11.9], "bonds_at_the_saddle": "Al–Cl 2.86 Å", "log10_prefactor": 13.0}, {"step": "Al(CH3)2Cl* → Al(CH3)2Cl(g)", "rev-vdW-DF2": [1.62, 1.62, 1.6, 4.5, 6.4], "r²SCAN+rVV10": [1.86, 1.86, -0.9, 2.4, 4.7], "optB88-vdW": [1.57, 1.57, 2.2, 5.0, 6.8], "RPBE": [0.56, 0.56, 13.0, 13.1, 13.1], "log10_prefactor": 18.7}], "H2*": [{"step": "H2* → 2 H*", "values": "as above"}, {"step": "H2* → H2(g)", "values": "as above"}], "acac*": [{"step": "acac* → CH3C(O)CC(CH3)O* + H*", "values": "as above"}, {"step": "acac* → CH3CCHC(CH3)O* + O*", "rev-vdW-DF2": [-0.1, 0.39, 9.0, 9.7, 10.1], "r²SCAN+rVV10": [-0.17, 0.42, 8.7, 9.4, 9.9], "optB88-vdW": [-0.17, 0.31, 9.9, 10.4, 10.7], "RPBE": [-0.15, 0.47, 8.2, 9.0, 9.5], "bonds_at_the_saddle": "C–O 1.95 Å", "log10_prefactor": 13.1}, {"step": "acac* → CH3C(CH)O* + CH3CO*", "rev-vdW-DF2": [0.08, 0.65, 6.8, 8.0, 8.8], "r²SCAN+rVV10": [-0.03, 0.63, 7.0, 8.2, 9.0], "optB88-vdW": [0.06, 0.62, 7.2, 8.3, 9.0], "RPBE": [-0.17, 0.47, 8.7, 9.5, 10.1], "bonds_at_the_saddle": "C–C 2.08 Å", "log10_prefactor": 13.7}], "CH3*": [{"step": "CH3* → CH2* + H*", "values": "as above"}, {"step": "CH3* → CH3(g)", "rev-vdW-DF2": [1.93, 1.93, -3.2, 0.2, 2.5], "r²SCAN+rVV10": [1.9, 1.9, -2.9, 0.4, 2.7], "optB88-vdW": [1.83, 1.83, -2.2, 1.0, 3.3], "RPBE": [1.36, 1.36, 2.9, 5.2, 6.8], "log10_prefactor": 17.1}]}, "the_precursor_alone": {"about": "One dose and purge of the precursor on the clean face at 400 °C, in rev-vdW-DF2's simulation.", "gases_given_off_less_taken_up_per_nm2": {"H2(g)": 2.7, "Rh(acac)3(g)": -0.28, "CO(g)": 0.0086}, "left_on_each_nm2": {"O*": 1.7, "C2*": 0.98, "CCCHCC*": 0.44, "Rh*": 0.19}, "one_of_its_routes": "Rh(acac)3(g) → Rh* + 3 CCCHCC* + 9 H2(g) + 6 O*", "steps": [{"step": "Rh(acac)3(g) → Rh(acac)3*", "values": "as above"}, {"step": "Rh(acac)3* → Rh(acac)2* + acac*", "values": "as above"}, {"step": "Rh(acac)2* → Rh(CH3C(O)CC(CH3)O)(acac)* + H*", "values": "as above"}, {"step": "Rh(CH3C(O)CC(CH3)O)(acac)* → Rh(acac)* + CH3C(O)CC(CH3)O*", "values": "as above"}, {"step": "Rh(acac)* → Rh(CH3C(O)CC(CH3)O)* + H*", "values": "as above"}, {"step": "Rh(CH3C(O)CC(CH3)O)* → Rh* + CH3C(O)CC(CH3)O*", "values": "as above"}, {"step": "acac* → CH3C(O)CC(CH3)O* + H*", "values": "as above"}, {"step": "CH3C(O)CC(CH3)O* → CH3CCC(CH3)O* + O*", "times": "3", "values": "as above"}, {"step": "CH3CCC(CH3)O* → CH3CCCCH3* + O*", "times": "3", "values": "as above"}, {"step": "CH3CCCCH3* → CH3CCCCH2* + H*", "times": "3", "values": "as above"}, {"step": "CH3CCCCH2* → CH3CC* + CH2C*", "times": "3", "values": "as above"}, {"step": "CH3CC* → CH2CC* + H*", "times": "3", "values": "as above"}, {"step": "CH2CC* → CHCC* + H*", "times": "3", "values": "as above"}, {"step": "CH2C* → CHC* + H*", "times": "3", "values": "as above"}, {"step": "CHC* → C2* + H*", "times": "3", "values": "as above"}, {"step": "CHCC* + C2* → CCCHCC*", "times": "3", "values": "as above"}, {"step": "2 H* → H2*", "times": "9", "values": "as above"}, {"step": "H2* → H2(g)", "times": "9", "values": "as above"}]}, "by_thermodynamics": {"about": "Each reactant's most favourable overall reaction by itself or with the film, whatever its rate, among the calculated solids and this network's gases, by rev-vdW-DF2's free energy at 300 °C.", "Rh(acac)3": {"reaction": "4 RhAl(s) + Rh(acac)3(g) → 2 Al2O3(s) + 5 Rh(s) + 39/4 C(s) + 21/4 CH4(g)", "electronic energy, and free energy at 200, 300 and 400 °C with each gas at 1 bar, in eV": {"rev-vdW-DF2": [-16.1, -18.18, -18.53, -18.85], "r²SCAN+rVV10": [-16.88, -18.96, -19.31, -19.63], "optB88-vdW": [-17.18, -19.26, -19.6, -19.93], "RPBE": [-12.14, -14.22, -14.56, -14.89]}, "agreement": "The functionals agree on the sign at 300 °C, where they differ by up to 5.04 eV, or 28% of its mean size."}, "Al(CH3)2Cl": {"reaction": "Al(CH3)2Cl(g) → 1/6 Al4C3(s) + 1/3 AlCl3(s) + 3/2 CH4(g)", "electronic energy, and free energy at 200, 300 and 400 °C with each gas at 1 bar, in eV": {"rev-vdW-DF2": [-1.28, -1.09, -1.06], "r²SCAN+rVV10": [-1.42, -1.27, -1.24, -1.2], "optB88-vdW": [-1.3, -1.15, -1.08], "RPBE": [-0.7, -0.54, -0.51, -0.48]}}, "H2": "none"}, "decomposition_in_the_gas": {"method": "Single points in Gaussian bases in our DFT code, on PBE0-D3(BJ) structures, for the single steps that a search with the learned potential OrbMol-v2 found likeliest. Saddles have transition-state theory's rates, and bonds that break without one a ceiling, from rejoining at every collision. The rates are for 10 Pa of the vapour in 100 Pa of N2, and are forward ones alone, so less is lost where the products rejoin. Surfaces, chains and routes of several steps aren't counted, and can be far faster. Against 5 measured rates of silanes' and aluminium alkyls' eliminations at high pressure, the rates were off by a mean factor of 18.1 in ωB97M-V, 19.8 in PBE0-D3(BJ) and 86.0 in r²SCAN-D4. As free-energy barriers, in ωB97M-V, 8 differences between them of over 0.2 eV (0.68 on average) were 29% off, and 100% had the right sign. So ωB97M-V missed our pass mark (tenfold, with differences under 50% off and 85% right in sign). No transition metal's rate was checked, nor the slowing at low pressure. These rates aren't in the simulation.", "Rh(acac)3": {"fastest_at_400_°C": "Rh(acac)3 → Rh(acac)2 + acac", "log10 of a ceiling on the calculated channels' forward rate per second at 200, 300 and 400 °C": {"ωB97M-V": [-8.3, -3.0, 0.8], "PBE0-D3(BJ)": [-8.3, -2.9, 0.8], "r²SCAN-D4": [-11.1, -5.8, -1.7], "ωB97M(2)": [-11.8, -5.9, -1.7]}}, "Al(CH3)2Cl": {"fastest_at_400_°C": "Al(CH3)2Cl → Al(CH3)Cl + CH3", "doubts": ["Some of these results are doubtful; see the notes after them."], "log10 of a ceiling on the calculated channels' forward rate per second at 200, 300 and 400 °C": {"ωB97M-V": [-21.8, -14.8, -9.9], "PBE0-D3(BJ)": [-19.4, -12.7, -8.2], "r²SCAN-D4": [-18.0, -11.5, -7.2], "ωB97M(2)": [-21.3, -14.4, -9.6], "CCSD(T)": [-20.6, -13.8, -9.1]}, "notes_on_the_results": {"doubts": ["The splitting of Al2(CH3)4Cl2 isn't counted as decomposition. In ωB97M-V, 0.942% of the formula units in 10 Pa are single Al(CH3)2Cl at 100 °C, and 100% at 400 °C. The total lacks their reactions with each other, and the oligomers' own channels."]}}, "H2": {"fastest_at_400_°C": "H2 → 2 H", "log10 of a ceiling on the calculated channels' forward rate per second at 200, 300 and 400 °C": {"ωB97M-V": [-39.8, -31.6, -25.8], "PBE0-D3(BJ)": [-38.0, -30.1, -24.5], "r²SCAN-D4": [-39.4, -31.3, -25.6], "ωB97M(2)": [-39.8, -31.6, -25.8], "CCSD(T)": [-40.2, -31.9, -26.1]}}}}, "simulated_growth": {"about": "Simulated every 25 °C. Growth is the metal's atoms a nm² in the last cycle, and counts from 0.15. It's unlimited, as in chemical vapour deposition, if it's over 30 or if a dose of the precursor by itself still deposits over a quarter as much after 200 to 1,900 s of it, on the shared steps, which lack any traps or routes that this cycle's add. That deposit may then still be changing, by tenfold or more. What one reactant deposits otherwise is named at about that share, and etching is a net loss of the metal. Such rates assume an endless supply of gas. Self-limited growth needn't be saturated, since the cycle may clear the residues that stop a reactant by itself. A window is where growth is self-limited, the metal's share of the deposit is within 9 at.% of the film's, the precursor doesn't go on depositing with its residues, and no foreign solid is named. One is named only if it's favoured at the end of every dose (in unlimited growth, of the precursor's), among the elements and the incomplete set of compounds, nearly all binary, that were calculated. The face also has to hold over one atom a nm² of each of its foreign elements, even if only in whole ligands, so a solid may be favoured within a window too. Of several, the one that gains most for each of its atoms is named, though another may be more stable. Wherever growth passed those tests as self-limited, up to five cycles were also run with the precursor's dose 100 times as long, and likewise with that of any co-reactant with Al or Zn. The precursor's part of a deposit is its metal, and that co-reactant's is all the rest. Unless that part was then under 4.5 atoms a nm², or under 7.5 times the usual growth, whole runs followed with the dose 10 and 100 times as long, and one that swings gives its mean. A rise from one length to the next is steep if each usual dose's length adds over 0.15 atoms a nm², and over a quarter of the usual growth. Growth doesn't count as self-limited where that part passes 45 atoms a nm² (80 for the precursor on a metal, with a co-reactant of Si or B, or with one of Al or Zn where the precursor alone deposits under 0.15) with or after a steep rise, even if it then levels off. Where the hundredfold dose gave under 45, but over 13.5 and over 22.5 times the usual growth, a dose 1,000 times as long was run too, which counts only if its own rise is steep. All those runs start from the clean face, which a longer dose can poison sooner, so a rise can be missed. The amounts are given up to 400 °C, and not for the further runs. All four functionals put every checked deposition from a halide, a carbonyl or RuO4 too far uphill, by about half of its enthalpy's mean size, so a lack of growth, or etching, may be false even where they agree.", "doubt": "The precursor's carbon has no sink in the model's main runs, so any that stays shuts the face, and limits the growth by assumption. A lack of deposition by the precursor alone, or a window's upper end, is therefore no sign that it's stable. In the other limit, if its carbon can also become graphite with no barrier, which may be too easy, the precursor alone still stops up to 650 °C in rev-vdW-DF2. Other residues, or fragments that don't reach bare C, can still shut the face, so that is no sign of stability either.", "rev-vdW-DF2": {"outcomes": {"50 to 350 °C": "no growth of RhAl, with solid Al2O3 favoured", "375 °C": "self-limited growth, off the film's composition, with solid Al2O3 favoured", "400 to 650 °C": "self-limited growth, off the film's composition"}, "°C": [100, 150, 200, 250, 300, 350, 400], "Rh in a cycle": [0, 0, 0, 0, 0.043, 0.12, 0.27], "Al in a cycle": [0, 0.049, 0.033, 0.023, 0.12, 0.2, 0.67], "Rh from the precursor alone, with no sink for its carbon": [0, 0, 0, 0, 0, 0, 0], "Rh from the precursor alone, if its residues can form solids, and its carbon graphite, with no barrier": [0, 0, 0, 0, 0, 0, 0], "still_changing_in_the_last_cycle": "150 and 200 to 275 °C", "C left in broken ligands by its first dose": [6.0, 6.1, 5.4, 5.1, 4.8, 4.5, 4.2], "at_350_°C_where_the_cycles_give_no_growth": {"left_on_each_nm2": {"Al*": 12, "AlCl*": 6.9, "O*": 2.4}, "most_limiting_step": "CH* + O* → HCO*, in the dose and purge of Al(CH3)2Cl. Its barrier on the bare face is 1.24 eV. Made ten times faster both ways, it raises the growth a few cycles later from 0.12 to 0.26, the most of 63 tried that pile up no residue. Over the last 20 of 200 more cycles the mean growth is 0.26 with that haste, and 0.12 without."}}, "r²SCAN+rVV10": {"outcomes": {"50 °C": "no growth of RhAl", "75 to 425 °C": "no growth of RhAl, with solid Al2O3 favoured", "450 to 475 °C": "self-limited growth, off the film's composition, with solid Al2O3 favoured", "500 to 650 °C": "self-limited growth, off the film's composition"}, "°C": [100, 150, 200, 250, 300, 350, 400], "Rh in a cycle": [0, 0, 0, 0, 0, 0.01, 0.047], "Al in a cycle": [0, 0, 0, 0.039, 0.036, 0.073, 0.16], "Rh from the precursor alone, with no sink for its carbon": [0, 0, 0, 0, 0, 0, 0], "Rh from the precursor alone, if its residues can form solids, and its carbon graphite, with no barrier": [0, 0, 0, 0, 0, 0, 0], "still_changing_in_the_last_cycle": "275 to 350 °C", "C left in broken ligands by its first dose": [4.4, 8.4, 8.1, 6.8, 6.1, 5.3, 4.9], "at_400_°C_where_the_cycles_give_no_growth": {"left_on_each_nm2": {"Al*": 16, "AlCl*": 7.5, "O*": 3.4}, "most_limiting_step": "OH* + H* → H2O*, in the dose and purge of H2. Its barrier on the bare face is 1.33 eV. Made ten times faster both ways, it raises the growth a few cycles later from 0.047 to 0.2, the most of 49 tried that pile up no residue. Over the last 20 of 200 more cycles the mean growth is 0.2 with that haste, and 0.047 without."}}, "optB88-vdW": {"outcomes": {"50 to 350 °C": "no growth of RhAl, with solid Al2O3 favoured", "375 to 400 °C": "self-limited growth, off the film's composition, with solid Al2O3 favoured", "425 to 550 °C": "self-limited growth, off the film's composition", "575 to 650 °C": "self-limited growth"}, "°C": [100, 150, 200, 250, 300, 350, 400], "Rh in a cycle": [0, 0, 0, 0, 0.0092, 0.069, 0.34], "Al in a cycle": [0, 0.017, 0.06, 0.053, 0.079, 0.18, 0.81], "Rh from the precursor alone, with no sink for its carbon": [0, 0, 0, 0, 0, 0, 0], "Rh from the precursor alone, if its residues can form solids, and its carbon graphite, with no barrier": [0, 0, 0, 0, 0, 0, 0], "still_changing_in_the_last_cycle": "150 and 200 to 350 °C", "C left in broken ligands by its first dose": [8.5, 7.8, 6.3, 6.3, 6.0, 5.7, 5.3], "at_350_°C_where_the_cycles_give_no_growth": {"left_on_each_nm2": {"Al*": 12, "AlCl*": 6.3, "O*": 3.3}, "most_limiting_step": "CH2* + O* → HCHO*, in the dose and purge of Al(CH3)2Cl. Its barrier on the bare face is 0.87 eV. Made ten times faster both ways, it raises the growth a few cycles later from 0.069 to 0.23, the most of 69 tried that pile up no residue. Over the last 20 of 200 more cycles the mean growth is 0.23 with that haste, and 0.069 without."}}, "RPBE": {"outcomes": {"50 to 150 °C": "no growth of RhAl", "175 to 200 °C": "no growth of RhAl, with solid C favoured", "225 to 275 °C": "no growth of RhAl", "300 °C": "no growth of RhAl, with solid C favoured", "325 to 350 °C": "no growth of RhAl", "375 to 400 °C": "no growth of RhAl, with solid C favoured", "425 to 650 °C": "no growth of RhAl"}, "°C": [100, 150, 200, 250, 300, 350, 400], "Rh in a cycle": [0, 0, 0, 0, 0, 0, 0], "Al in a cycle": [0, 0.014, 0.015, 0.074, 0, 0.049, 0.025], "Rh from the precursor alone, with no sink for its carbon": [0, 0, 0, 0, 0, 0, 0], "Rh from the precursor alone, if its residues can form solids, and its carbon graphite, with no barrier": [0, 0, 0, 0, 0, 0, 0], "still_changing_in_the_last_cycle": "175 to 225, 275 and 325 to 350 °C", "C left in broken ligands by its first dose": [0, 0, 0, 0, 0, 0, 0], "at_400_°C_where_the_cycles_give_no_growth": {"left_on_each_nm2": {"Al*": 9.9, "AlCl*": 2.2, "Al(CH3)*": 1.0}}}, "rev-vdW-DF2, if every adsorbate crowds every other": {"50 to 225 °C": "no growth of RhAl", "250 to 450 °C": "no growth of RhAl, with solid C favoured", "475 to 550 °C": "no growth of RhAl", "575 to 600 °C": "no growth of RhAl; a dose converts or removes nearly all of the main solid within reach, so the amounts may depend on that assumed depth", "625 to 650 °C": "no growth of RhAl"}, "rev-vdW-DF2, if a metal atom can join or leave the film with one halogen, as at a kink": {"50 to 350 °C": "no growth of RhAl, with solid Al2O3 favoured", "375 °C": "self-limited growth, off the film's composition, with solid Al2O3 favoured", "400 to 650 °C": "self-limited growth, off the film's composition"}}, "one_simulated_cycle": {"about": "Cycle 51 of rev-vdW-DF2's simulation at 400 °C, on each nm². Only the largest amounts are given.", "doses": [{"dose": "Rh(acac)3", "gases_given_off_less_taken_up": {"H2(g)": 2.6, "Rh(acac)3(g)": -0.27, "AlCl(g)": 0.031, "CO(g)": 0.0093}, "left_after_its_purge": {"Al*": 12, "AlCl*": 6.5, "O*": 1.8, "C2*": 0.95, "CCCHCC*": 0.41}, "change_in_solids": {"RhAl(s)": 0.42, "Rh2Al5(s)": -0.072}}, {"dose": "Al(CH3)2Cl", "gases_given_off_less_taken_up": {"H2(g)": 96, "Al(CH3)2Cl(g)": -45, "AlCl(g)": 44, "C2H2(g)": 36, "CO(g)": 1.4, "AlCl3(g)": 0.31, "HCHO(g)": 0.13}, "left_after_its_purge": {"Al*": 12, "AlCl*": 6.6, "CCCHCC*": 3.8, "O*": 0.24, "Al(CH3)*": 0.086}, "change_in_solids": {"RhAl(s)": -0.36, "Rh2Al5(s)": 0.16}}, {"dose": "H2", "gases_given_off_less_taken_up": {"H2(g)": -17, "C2H4(g)": 3.7, "CH3CHCH2(g)": 3.6, "AlCl(g)": 0.14, "CH2CCHCCH(g)": 0.13, "CH4(g)": 0.087, "CH3CCH(g)": 0.085}, "left_after_its_purge": {"Al*": 12, "AlCl*": 6.5, "O*": 0.21}, "change_in_solids": {"RhAl(s)": -0.05}}]}, "simulated_window_up_to_400_°C": {"rev-vdW-DF2": "none", "r²SCAN+rVV10": "none", "optB88-vdW": "none", "RPBE": "none", "agreement": "No functional has one.", "rev-vdW-DF2, if every adsorbate crowds every other": "none", "rev-vdW-DF2, if a metal atom can join or leave the film with one halogen, as at a kink": "none", "self-limited growth, without the window's other conditions": {"rev-vdW-DF2": "375 to 400 °C", "r²SCAN+rVV10": "none", "optB88-vdW": "375 to 400 °C", "RPBE": "none"}}}